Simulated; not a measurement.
{"material": "amorphous La₆₆Zr₃₄ oxide", "nominal_atomic_percent": {"La": 24.72, "O": 62.55, "Zr": 12.73}, "how_its_cells_were_made": "The learned potential PET-MAD-S 1.6 cooled 6 melts of about 98 atoms (starting temperature 4000 to 4400 K) at 89 to 800 K/ps, with its pressure corrected to DFT's, to 45% of their starting temperature, and then to 300 K in a few ps. VASP, in r²SCAN+rVV10 without spin, then relaxed each glass's atoms and volume at 0 K. Springs kept the hot anions from pairing. So fast a quench leaves more disorder than a real glass has, and the composition may really crystallise or unmix.", "cells": 6, "density": {"method": "The volume that VASP's r²SCAN+rVV10 gave after the learned potential's quench.", "known_error": "It was 4% from the measured density (root mean square) in 45 oxide glasses and dense films.", "g_per_cm3": 5.99}, "thermal_conductivity": {"method": "Calculated by the harmonic theory of Allen and Feldman, in r²SCAN+rVV10 without spin, by our plane-wave PAW DFT code. That relaxed each cell's atoms again at its volume, to 0.003 eV/Å, and found its force constants by perturbation theory, at 500 eV and Γ. They were interpolated to 4×4×4 wavevectors, with the long-ranged forces of the Born charges. A mode's diffusivity sums its couplings to the others by the heat flux, and we gave that sum's delta function a Gaussian's standard deviation of 0.87 to 0.93 meV, which is four spacings of the lower half of the modes. The modes have Bose–Einstein statistics, and the structure is frozen at every temperature. Anharmonicity, the long free paths of sound waves, any electrons' heat and a film's interfaces are left out.", "known_error": "It usually reads low, and it failed its check on films. For about 55 bulk oxide glasses at room temperature, it gave a median 0.8 of the measured value, and 0.65 to 1.1 for eight in ten. About a quarter of those were measured as diffusivities, which we multiplied by our own heat capacities. For 19 oxide and nitride films the median was 0.8 too, but that range was 0.5 to 1.6, and it predicted the changes between one laboratory's films no better than assuming none. In–Zn and In–Ga–Zn oxides read 0.45 to 0.75, and no oxide of Hf or Zr could be checked. Other temperatures are nearly unchecked, and the cold values can be much lower still, as Si₃N₄'s was at 100 K.", "numerical_tests": "In tests on three to fourteen oxide cells each, other k-points, a higher cutoff or HSE06 moved the value at 300 K by under 2%. Twice the atoms moved Al₂O₃'s by 2%, and SiO₂'s by −1 ± 8%. VASP's force constants, with our own sum, agreed within 3% in two cells.", "cautions": ["Some of these results are doubtful; see the notes after them."], "at_300_k_w_per_m_k": 0.773, "its_standard_error_over_the_cells": 0.02, "by_cell_at_300_k_w_per_m_k": {"1": 0.794, "2": 0.768, "3": 0.691, "4": 0.823, "5": 0.766, "6": 0.795}, "thermal_diffusivity_at_300_k_mm2_per_s": 0.351, "by_temperature_w_per_m_k": {"100 K": 0.427, "150 K": 0.571, "200 K": 0.667, "250 K": 0.731, "300 K": 0.773, "400 K": 0.822, "500 K": 0.849, "600 K": 0.864}, "notes_on_the_results": {"cautions": ["In cells 3 and 4, the Bragg reflections are near or over our limit for a glass, so there may be some crystalline order."]}}, "minimum_thermal_conductivity": {"method": "Cahill and Pohl's formula, for comparison, with the speeds of sound from Voigt's averages of VASP's r²SCAN+rVV10 elastic constants. For those a learned potential proposed how the ions follow a strain.", "known_error": "For about 75 oxides and nitrides, the value at 300 K was a median 1.0 times the measured one, and 0.7 to 1.6 for eight in ten. Such cells' Young's moduli average about a fifth under the measured ones, so the speeds are probably a tenth low.", "longitudinal_and_transverse_speeds_km_per_s": [4.85, 2.46], "at_300_k_w_per_m_k": 0.8, "at_high_temperature_w_per_m_k": 0.87}, "thermodynamics": {"method": "Our harmonic sums over the same r²SCAN+rVV10 modes of our DFT code, at constant volume.", "known_error": "They weren't checked against measurements. They leave out anharmonicity, expansion, the glass transition and the configurational entropy.", "heat_capacity_j_per_g_k": {"100 K": 0.175, "150 K": 0.252, "200 K": 0.306, "250 K": 0.342, "300 K": 0.367, "400 K": 0.397, "500 K": 0.413, "600 K": 0.422}, "vibrational_entropy_at_300_k_j_per_k_and_mole_of_atoms": 24.0, "zero_point_energy_mev_per_atom": 54.9}, "vibrations": {"method": "Our sums over the same harmonic r²SCAN+rVV10 modes and Allen–Feldman diffusivities of our DFT code, with the cells pooled. A participation ratio is 1 where all atoms share a mode's energy equally.", "known_error": "They weren't checked against measurements. In four cells of various glasses, VASP's wavenumbers agreed within about 5 cm⁻¹ (root mean square). So small a cell describes the lowest band poorly, and overstates a localised mode's participation ratio.", "columns": ["per cent of the modes", "their mean diffusivity in mm²/s", "per cent of the conductivity at 300 K", "their mean participation ratio at Γ", "per cent of the infrared intensity at Γ, by the Born charges of every cell"], "by_wavenumber_per_cm": {"0 to 50": [2.6, 0.794, 7.2, 0.19, 0.3], "50 to 100": [10.4, 0.494, 17.5, 0.25, 1.4], "100 to 150": [11.9, 0.417, 16.7, 0.3, 4.0], "150 to 200": [10.5, 0.326, 11.1, 0.4, 8.5], "200 to 250": [10.0, 0.275, 8.6, 0.42, 12.3], "250 to 300": [10.0, 0.29, 8.6, 0.39, 21.5], "300 to 350": [9.3, 0.313, 8.3, 0.37, 17.7], "350 to 400": [8.1, 0.299, 6.4, 0.35, 11.5], "400 to 450": [7.0, 0.296, 5.2, 0.32, 7.5], "450 to 500": [5.9, 0.286, 3.9, 0.29, 5.6], "500 to 550": [4.9, 0.309, 3.2, 0.3, 4.4], "550 to 600": [3.5, 0.27, 1.8, 0.29, 2.4], "600 to 650": [2.1, 0.314, 1.2, 0.23, 1.3], "650 to 700": [2.5, 0.095, 0.4, 0.14, 0.8], "700 to 750": [1.1, 0.033, 0.1, 0.05, 0.5], "750 to 800": [0.1, 0.021, 0.0, 0.02, 0.1]}}, "dielectric_response": {"method": "Perturbation theory in r²SCAN+rVV10 by our DFT code, on a shifted 2×2×2 mesh, with the ions' part from the harmonic modes at Γ. One soft mode can dominate that part in a cell, so these are medians over every cell.", "known_error": "These weren't themselves checked against measurements. In 356 oxide cells both constants were a median 2% above those of a method in VASP, whose static constant erred by about 25% against measured oxides. That one was 1.6 to 1.8 times too high for five of nine films with much La or Zr, and only 0.4 to 0.6 of the four highest measured constants, those of Nb₂O₅, SrTa₂O₆, LaLuO₃ and a bismuth borate.", "electronic_dielectric_constant": 4.4, "static_dielectric_constant": 25.8, "mean_born_charges_e": {"La": 4.15, "O": -2.63, "Zr": 4.88}}, "notes_on_the_results": {"remarks": ["3 of the 6 melts showed Bragg peaks at first, and ended amorphous only when cooled again, faster."]}, "run_times": ["r²SCAN+rVV10 relaxation, perturbation theory with a field and Allen–Feldman sums in our DFT code, 6 runs (96 to 104 atoms): 634 to 774 s each on 16 vCPUs (AMD EPYC)."]}